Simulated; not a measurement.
{"formula": "RhCuGa4", "space_group": "I4_1/amd", "property": "optical response and colour of a metal", "method": {"name": "r²SCAN", "program": "dft", "known_error": "In our tests on 21 metals, its reflectance near 633 nm missed the measured one by 4 percentage points in the median, but by 19 to 28 in copper, TiN and AuAl₂, and in an earlier test by 38 in VN."}, "notes": ["The spectrum is that of independent particles, without local fields or spin–orbit coupling. The free electrons' damping isn't calculated, but taken as 0.1 eV. The transitions between bands are smeared by 0.1 eV, and their lifetimes, which would smooth peaks and dips, are left out.", "A reflectance is a flat surface's at normal incidence, and the colour is that of its mirror reflection in daylight. They and ε are means over polarisations. The film is free-standing and has that mean ε, and the sunlight is AM1.5G. The sphere is far smaller than the wavelength, and a value for a range is a mean over photon energy. The dip is the lowest clear local minimum from 390 to 750 nm, and its place is only rough.", "The lowest plasmon is taken as the first energy at which ε₁ rises through zero with an ε₂ under 2, or under 5 if that zero is sharp. The strongest peak of energy loss can lie far higher. Over 8 eV ε₁ often grazes zero, so the plasmon can be many eV wide, and another zero could have counted. Its energy hasn't been tested against measurement."], "values": {"unscreened_plasma_energy_of_free_electrons_eV": 6.88, "least_unscreened_plasma_energy_over_polarisations_eV": 6.61, "polarisation_of_plasmon_and_onset": "none, as they are those of the mean ε", "lowest_plasmon_eV": 14.97, "interband_onset_eV": null, "reflectance_percent": {"450 nm": 56, "550 nm": 56, "633 nm": 70, "650 nm": 73}, "permittivity_at_633_nm": {"ε1": -11, "ε2": 11}, "dip_in_reflectance": {"wavelength_nm": 420, "reflectance_percent": 53}, "interband_ε2": {"0.5 eV": 81, "0.75 eV": 45, "1 eV": 39, "1.25 eV": 22, "1.5 eV": 13, "2 eV": 10, "3 eV": 13, "5 eV": 4.7}, "plasmonic_quality_−ε1/ε2_at_633_nm": 1.1, "colour_CIELAB": {"L*": 81, "a*": 7, "b*": 3, "C*": 7}, "sunlight_absorbed_by_an_opaque_piece_percent": 25, "daylight_through_a_10_nm_film_percent": 32, "width_of_hyperbolic_range_eV": 0.0, "absorption_of_a_small_sphere_in_water_um2_per_um3": {"400 to 700 nm": 19, "700 to 1350 nm": 2.5}, "mean_interband_ε2_from_800_to_2500_nm": 36}, "structure": {"origin_choice": 2, "cell": {"a": 5.779, "c": 11.691}, "sites": [["Rh", "4a", 0, 0.75, 0.125], ["Cu", "4b", 0, 0.25, 0.375], ["Ga", "16f", 0.2526, 0, 0]], "relaxed_in": "r²SCAN", "starting_structure": "a calculated one from the Alexandria database"}, "ground_state": {"method": "r²SCAN", "program": "dft", "energy_above_hull_meV_per_atom": 40, "magnetic_order": "none"}, "notes_on_the_results": {"notes": ["The free electrons' plasma energy is 6.88 eV (7.0 across c and 6.6 along c). With the transitions between bands, the lowest plasmon lies at 14.97 eV, where the mean ε₁ rises through zero and ε₂, with the free electrons' part, is 0.67.", "Up to 8 eV, the mean ε₂ of the transitions between bands has local peaks of 14 at 2.5 eV and 6.3 at 5.6 eV. It is already over 1 at 0.3 eV, the lowest energy that is looked at, so no onset is given. A clear window, in which it stays under 1 just above the plasmon, is looked for only where the plasmon lies under 5 eV.", "At 633 nm, depending on the polarisation, it reflects 69% across c and 73% along c, a contrast of 4 points.", "Between 0.5 and 5 eV, a small sphere of it in water absorbs with its most prominent peak at 4.84 eV, where its cross-section for each volume is 109 μm² per μm³ and ε is −2.7 + 4.5i. The sphere's plasmon needs ε₁ near −3.5 and a small ε₂.", "The remaining notes are on the crystal's structure and ground state.", "The crystal's relaxation began in space group C2/c with 12 atoms in the primitive cell, and ended within 0.03 Å of the higher symmetry of space group I4_1/amd."]}, "run_times": {"this_property": ["r²SCAN single point with independent-particle optics (12 atoms, 320 k-points, 69 empty bands, k·p interpolation between the k-points): 90 min on 16 vCPUs (Intel Xeon)."]}}